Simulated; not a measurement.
{"material": "amorphous Si₇₈Ge₂₂ oxide", "family": "silicate glasses and oxynitrides", "design": {"base": "Si", "second": "Ge", "second_percent": 22, "third": null, "third_percent": 0, "fourth": null, "fourth_percent": 0, "nitrogen": 0}, "nominal_atomic_percent": {"Ge": 7.33, "O": 66.67, "Si": 26.0}, "method": "The learned potential PET-MAD-S 1.6 cooled 6 melts of about 100 atoms (starting temperature 3900 to 4500 K) at 85 to 99 K/ps, with its pressure corrected to DFT's, to 45% of their starting temperature, and then to 300 K in a few ps. r²SCAN+rVV10 then relaxed each glass's atoms and volume at 0 K. Springs kept the hot anions from pairing. So fast a quench leaves more disorder than a real glass has, and the composition may really crystallise or unmix. VASP then calculated the cells in r²SCAN+rVV10 at one k-point, without spin. A cell counts as relaxed if no force is over 0.15 eV/Å. A learned potential proposes how the ions follow a strain or a field, and directions in which it slides are pinned. That can leave one cell's modulus a fifth too high. The moduli are Voigt's averages, an upper bound. Neighbours are counted within 1.32 times the cation's usual distance to its three nearest anions, and their means are over the cations. The mean bond length averages each kind of bond's median. The formation energy is from the elements' crystals and molecules, whose runs had their own cutoff and k-meshes, with no correction. The electrons' responses are plain r²SCAN's. The spectrum is of independent electrons on a finer mesh, with the empty bands raised by HSE06's shift. Tauc's line is fitted where α is 30,000 to 100,000 per cm, and no gap is given where it ends well below the cells' lowest transitions. The index is at 633 nm, from ε∞ in a finite field, with that spectrum's dispersion.", "check_against_measurements": {"summary": "Against measurements on dense films and bulk glasses of oxides and oxynitrides, this method's mean error, and its root-mean-square error in a change, were: density 1% low and 5% (45 cases); Young's modulus 18% low and 21% (29 cases); index 1% high and 3% (34 cases); dielectric constant κ 3% low and 37% (76 cases); Tauc gap 13% low and 23% (31 cases, and 1 with no value). Over amorphous materials of all sorts, they were 1% high and 2% for 50 bond lengths, and 1% high and 13% for 53 coordination numbers. No formation energy or thermal conductivity was compared.", "properties": {"density": {"bar": "met", "least_change_taken_as_resolved": "12%"}, "Young's modulus": {"bar": "missed, with an error in a change of 21% (23% among films), against a bar of 11% and 64% for predicting no change", "least_change_taken_as_resolved": "26%"}, "refractive index": {"bar": "missed, with an error in a change of 4.1% among films, against a bar of 3.5% and 19% for predicting no change", "least_change_taken_as_resolved": "7%"}, "dielectric constant κ": {"bar": "missed, with an error in a change of 37% (45% among films), against a bar of 15% and 90% for predicting no change", "least_change_taken_as_resolved": "57%"}, "Tauc gap": {"bar": "missed, with an error in a change of 23%, against a bar of 9% and 39% for predicting no change", "least_change_taken_as_resolved": "26%"}, "mean bond length": {"bar": "missed, with an error in a change of 2.7% among films, against a bar of 2% and 22% for predicting no change", "least_change_taken_as_resolved": "4%"}, "mean coordination number": {"bar": "missed, with an error in a change of 13% (15% among films), against a bar of 10% and 69% for predicting no change", "least_change_taken_as_resolved": "17%"}}}, "density_g_per_cm3": {"mean": 2.555, "standard_error": 0.048, "cells": 6}, "youngs_modulus_gpa": {"mean": 62.441, "standard_error": 1.413, "cells": 6}, "refractive_index": {"mean": 1.505, "standard_error": 0.006, "cells": 4}, "static_dielectric_constant": {"mean": 4.197, "standard_error": 0.062, "cells": 4}, "tauc_gap_ev": {"mean": 6.157, "standard_error": 0.158, "cells": 4}, "mean_coordination": {"mean": 4.005, "standard_error": 0.005, "cells": 6}, "mean_bond_length_angstrom": {"mean": 1.648, "standard_error": 0.001, "cells": 6}, "formation_energy_ev_per_atom": {"mean": -2.694, "standard_error": 0.007, "cells": 6}, "reuss_lower_bound_on_youngs_modulus_gpa": 54.827, "neighbours": {"Ge": {"O": {"number": 4.023, "median_distance_angstrom": 1.746}}, "O": {"Ge": {"number": 0.442, "median_distance_angstrom": 1.746}, "Si": {"number": 1.56, "median_distance_angstrom": 1.62}}, "Si": {"O": {"number": 4.0, "median_distance_angstrom": 1.62}}}, "spectrum": {"note": "Near and below the gap it includes the defect states that so fast a quench leaves.", "photon_energy_ev": [5.2, 5.7, 6.2, 6.7, 7.2, 7.7, 8.2, 8.7, 9.2], "epsilon_2": [0.0, 0.0, 0.01, 0.054, 0.187, 0.361, 0.498, 0.608, 0.604]}, "notes_on_the_results": {"remarks": ["HSE06's highest filled and lowest empty levels at Γ, which may be a defect's, lie 6.48, 6.16, 5.95, 6.32 eV apart in the cells. It puts the six levels on each side of the gap 1.35 eV further apart, on average, than r²SCAN does.", "Tauc's line is fitted to the cells' mean r²SCAN spectrum of independent electrons, raised by that much, where α is 30,000 to 100,000 cm⁻¹. α first reaches 10,000 cm⁻¹ at 6.70 eV and 100,000 cm⁻¹ at 7.95 eV.", "The cells' own indices are 1.496, 1.507, 1.521, 1.496, and those cells' mean density is 2.597 g/cm³."]}, "run_times": ["melt and quench on the learned potential PET-MAD-S 1.6 (with VASP's single points, to correct its pressure), 6 runs (99 to 102 atoms): 6,815 to 11,525 s each on 4 vCPUs (AMD EPYC).", "r²SCAN+rVV10 relaxation in VASP, 6 runs (99 to 102 atoms): 469 to 2,104 s each on 16 vCPUs (AMD EPYC, Intel Xeon).", "r²SCAN response to a field in VASP, 4 runs (99 to 102 atoms): 1,469 to 5,940 s each on 16 vCPUs (AMD EPYC).", "r²SCAN response to a field in VASP (again, by damped steps, as the Born charges had missed their sum rule), 3 runs (99 to 102 atoms): 2,011 to 2,404 s each on 16 vCPUs (AMD EPYC).", "r²SCAN+rVV10 force constants in VASP, 4 runs (99 to 102 atoms): 943 to 1,245 s each on 16 vCPUs (AMD EPYC, Intel Xeon).", "r²SCAN+rVV10 elastic constants in VASP, 6 runs (99 to 102 atoms): 1,297 to 2,685 s each on 16 vCPUs (AMD EPYC, Intel Xeon).", "HSE06 levels in VASP, 4 runs (99 to 102 atoms): 192 to 416 s each on 16 vCPUs (AMD EPYC).", "r²SCAN optical spectrum in VASP, 4 runs (99 to 102 atoms): 545 to 794 s each on 16 vCPUs (AMD EPYC)."]}